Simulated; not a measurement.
{"formula": "Bi3AuS5", "space_group": "C2/m", "property": "refractive index and optical absorption", "method": {"name": "r²SCAN+rVV10 by independent particles, moved to HSE06's gap, without excitons, local fields, phonons or spin–orbit coupling", "program": "dft"}, "notes": ["Coordinates of k are in the reciprocal axes of the conventional cell.", "The remaining notes are on the crystal's structure and ground state.", "Without spin–orbit coupling, the gap in r²SCAN+rVV10 of a compound of Pb, Bi or Po can be far wider than the real one, as it is in PbTe and Bi₂Te₃.", "With spin–orbit coupling a gap in r²SCAN+rVV10 is usually too narrow, so it needn't be nearer the real one than the gap without."], "caution": "Some of these results are doubtful; see the notes after them.", "values": {"refractive_index_at_589_nm": null, "onset_of_direct_absorption_at_1_per_μm_eV": null}, "structure": {"cell": {"a": 13.878, "b": 4.046, "c": 16.172, "beta": 96.01}, "sites": [["Bi", "4i", 0.0475, 0, 0.2768], ["Bi", "4i", 0.2153, 0, 0.609], ["Bi", "4i", 0.2861, 0, 0.1059], ["Au", "2a", 0, 0, 0], ["Au", "2d", 0, 0.5, 0.5], ["S", "4i", 0.0641, 0, 0.8713], ["S", "4i", 0.1694, 0, 0.4323], ["S", "4i", 0.3252, 0, 0.758], ["S", "4i", 0.3374, 0, 0.9569], ["S", "4i", 0.4373, 0, 0.3597]], "relaxed_in": "r²SCAN+rVV10", "starting_structure": "a guess, made by putting other elements into another crystal's structure, and relaxing or resizing it with learned potentials"}, "ground_state": {"method": "r²SCAN+rVV10", "program": "dft", "energy_above_hull_meV_per_atom": 45, "magnetic_order": "none"}, "notes_on_the_results": {"notes": ["The unshifted direct gap is under 0.15 eV. The dipoles grow as one over that gap, and a shift doesn't shrink them, so the absorption near the edge can be far too high. So none of the figures in these notes is given as a value.", "Optical spectrum by independent particles, in the DFT code with r²SCAN+rVV10, without excitons, local fields, phonons or spin–orbit coupling. Every transition is moved up by 0.34 eV, which makes the least direct gap 0.45 eV, as in HSE06. That is also its band gap.", "The transition across r²SCAN+rVV10's least direct gap, at the zone-boundary point k = (1, 0, −0.5), is weak: its Kane energy 2|p|²/m is 0.29 eV, as a mean over polarisations. The first one at that point whose mean Kane energy is 1 eV or more lies 1.43 eV higher.", "Averaged over polarisations, absorption reaches 1 per μm (10⁴ cm⁻¹) at 0.52 eV, which is 0.07 eV above the band gap of 0.45 eV, and 10 per μm at 2.21 eV. At 589 nm (2.10 eV) it is 8.4 per μm.", "Some polarisation reaches 1 per μm at 0.46 eV, and at 0.69 eV all of them do, a spread of 0.22 eV. The first polarisation lies at 31° from c and the last at 42° from a, 73° apart.", "Up to 7 eV, the mean ε₂ has peaks of 2.1 at 0.7 eV and 22 at 3.3 eV.", "With the ions held, the mean permittivity is 13.36 in the static limit, for a long-wave index of 3.65 and a birefringence of 0.298. At 589 nm the mean refractive index is 4.38 (4.12 at 37° from a, 4.46 at 43° from c and 4.55 along b), with a birefringence of 0.421. That photon's energy lies above the direct gap, so the index there is the real part of a complex one, and can change fast with the wavelength. The mean index rises by 0.6282 from 656 to 486 nm, for an Abbe number of 5.4, which doesn't count, since the crystal absorbs at or near those wavelengths.", "Sunlight (AM1.5G) offers 66.8 mA/cm² above the band gap of 0.45 eV, of which a film 500 nm thick on a mirror, with no reflection at its front, absorbs 54.8. With only the radiative loss of a perfect absorber with that gap, the film's efficiency would be 9.7%.", "The shift exceeds the gap that it corrects, so the strength of the absorption near the edge is uncertain. With Bi, spin–orbit coupling could lower the edge by anything from almost nothing to about 1.2 eV, depending on which states form it. If p, d or f levels of Bi and Au form a band edge, spin–orbit coupling mixes them, which can brighten a weak or forbidden transition, though not one that parity forbids, and can shrink the spread between polarisations."], "on_the_method": {"known_error": "Our tests don't cover a spectrum that fails its checks."}}, "run_times": {"this_property": ["HSE06 single point with band energies, 2 runs (18 atoms, 40 k-points): 47 s (bands at 4 k-points) and 53 s (bands at 5 k-points) on 32 vCPUs (AMD EPYC).", "r²SCAN+rVV10 single point with independent-particle optics, 2 runs (18 atoms, 80 k-points): 26 s (1 k-point for the optics, 23 empty bands) and 6.3 min (83 empty bands) on 16 vCPUs (AMD EPYC).", "Together these used 2.7 vCPU-hours."]}}